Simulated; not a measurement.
{"material": "Tl(0001) on TaN(10−10) (tungsten carbide structure)", "family": "metal films on conducting carbides and nitrides", "design": {"metal": "Tl(0001)", "substrate": "theta-TaN(10-10)"}, "interface": "Tl(0001) on TaN(10−10) (tungsten carbide structure)", "metal_structure": "hcp", "model": "A clean film on a clean face, at 0 K. It is strained to a common cell with at least six of its atoms to a layer, and never to a smaller one or a multiple of that, even where the two lattices match, so it usually meets the face at many different sites. The work of adhesion is the work to part them, or twice the metal's surface energy if that is less. The contact angle follows from it by the Young–Dupré equation.", "method": "r²SCAN+rVV10 with PAW at 450 eV, in the DFT code. The learned potential PET-MAD searched for the face's reconstruction and the film's placing, and DFT relaxed the lowest that it found, with the ceramic's lower half held and the film's outer layers rigid. There is no dipole correction. Each material's crystal and surface energy, and an insulator's band edges, were calculated once beforehand, and aren't among this design's timed runs.", "check_against_measurements": {"summary": "The work of adhesion was compared with published wetting, mostly read at second hand (Samsonov 1980, Xiao 1996, Nicholas 1998, Frage 2002, and others). Nearly all is of liquid drops, whose works were divided by 0.78, the median ratio of the liquids' measured tensions to the calculated surface energies. Only six pairs on these crystals were scored, too few for a verdict. Changes between Ag, Cu, Co and Ni on TiN were 0.89 J/m² off, against 1.68 for predicting none. The one change of substrate was 2.7 J/m² off, against a single doubtful angle for Co on ZrN, so the least change is supported only for a change of metal. On TiN and TiC, Ag, Cu, Co and Sn came out 0.5 to 1.2 J/m² too high. Pairs that reacted in the laboratory or were disputed were left out, though some are allowed here, such as Co on TiC. The angle was not scored, and the height is unchecked. Those six are all on the rock salt structure. Two that were found later, Cu on Mo₂C and Ag on Ti₂SnC, were missed by 0.1 and 0.2 J/m². The second was calculated to wet fully, so its value is just twice silver's surface energy. The other structures are unchecked, as are films of Sb, Bi and compounds.", "properties": {"work of adhesion": {"bar": "missed, with an error in a change of 1.30 J/m² where at most 0.45 was allowed, on 4 independent changes where 8 were needed", "least_change_taken_as_resolved": "1.5 J/m²"}}}, "work_of_adhesion_J_per_m2": 0.94, "work_to_part_J_per_m2": 1.07, "work_to_part_before_sides_relax_J_per_m2": 1.17, "work_to_part_by_PET_MAD_J_per_m2": 0.53, "given_back_as_sides_relax_J_per_m2": {"film": 0.05, "ceramic": 0.05}, "contact_angle_degrees": 0, "metal_surface_energy_J_per_m2": 0.47, "ceramic_surface_energy_mean_of_both_faces_J_per_m2": 2.44, "first_layer_above_highest_ceramic_atom_angstrom": 2.6, "first_layer_to_nearest_ceramic_atom": {"Tl–Ta": {"least_angstrom": 3.54, "mean_angstrom": 3.64, "film_atoms": 8, "film_atoms_near_the_least": 8, "near_means_within_angstrom": 0.35}, "Tl–N": {"least_angstrom": 2.59, "mean_angstrom": 2.71, "film_atoms": 8, "film_atoms_near_the_least": 8, "near_means_within_angstrom": 0.35}}, "in_the_top_angstrom_of_a_cell_of_the_bare_face": "1 N and 1 Ta", "area_angstrom2": 84.4, "film_principal_strains": [0.0318, -0.0304], "angle_as_laid_between_film_shortest_in_plane_bond_and_face_shortest_repeat_degrees": 0.0, "k_mesh": [4, 2, 1], "crystals": ["TaN is indexed in P-6m2, with a = 2.930 Å, c = 2.880 Å, as DFT relaxed it. It started from the Crystallography Open Database's entry 1538016, which PET-MAD relaxed first."], "structure_relaxed_by_PET_MAD": {"cell_angstrom": [[-5.86, 0.0, 0.0], [0.0, -14.4, 0.0], [0.0, 0.0, 30.877]], "elements": ["Ta", "Ta", "Ta", "Ta", "Ta", "Ta", "Ta", "Ta", "Ta", "Ta", "N", "N", "N", "N", "N", "N", "N", "N", "N", "N", "Ta", "Ta", "Ta", "Ta", "Ta", "Ta", "Ta", "Ta", "Ta", "Ta", "N", "N", "N", "N", "N", "N", "N", "N", "N", "N", "Ta", "Ta", "Ta", "Ta", "Ta", "Ta", "Ta", "Ta", "Ta", "Ta", "N", "N", "N", "N", "N", "N", "N", "N", "N", "N", "Ta", "Ta", "Ta", "Ta", "Ta", "Ta", "Ta", "Ta", "Ta", "Ta", "N", "N", "N", "N", "N", "N", "N", "N", "N", "N", "Tl", "Tl", "Tl", "Tl", "Tl", "Tl", "Tl", "Tl", "Tl", "Tl", "Tl", "Tl", "Tl", "Tl", "Tl", "Tl", "Tl", "Tl", "Tl", "Tl", "Tl", "Tl", "Tl", "Tl", "Tl", "Tl", "Tl", "Tl", "Tl", "Tl", "Tl", "Tl"], "positions_angstrom": [[-1.488, -12.977, 5.958], [-4.418, -12.977, 5.958], [-1.488, -10.097, 5.958], [-4.418, -10.097, 5.958], [-1.488, -7.217, 5.958], [-4.418, -7.217, 5.958], [-1.488, -4.337, 5.958], [-4.418, -4.337, 5.958], [-1.488, -1.457, 5.958], [-4.418, -1.457, 5.958], [-0.025, -11.538, 5.5], [-2.955, -11.538, 5.5], [-0.025, -8.658, 5.5], [-2.955, -8.658, 5.5], [-0.025, -5.778, 5.5], [-2.955, -5.778, 5.5], [-0.025, -2.898, 5.5], [-2.955, -2.898, 5.5], [-0.025, -0.018, 5.5], [-2.955, -0.018, 5.5], [-5.859, -11.521, 8.303], [-2.93, -11.521, 8.303], [-5.859, -8.641, 8.303], [-2.93, -8.641, 8.303], [-5.859, -5.761, 8.303], [-2.93, -5.761, 8.303], [-5.859, -2.881, 8.303], [-2.93, -2.881, 8.303], [-5.859, -0.001, 8.303], [-2.93, -0.001, 8.303], [-1.465, -10.08, 9.175], [-4.395, -10.08, 9.175], [-1.465, -7.2, 9.175], [-4.395, -7.2, 9.175], [-1.465, -4.32, 9.175], [-4.395, -4.32, 9.175], [-1.465, -1.44, 9.175], [-4.395, -1.44, 9.175], [-1.465, -12.96, 9.175], [-4.395, -12.96, 9.175], [-1.463, -11.52, 10.86], [-4.393, -11.52, 10.86], [-1.463, -8.64, 10.86], [-4.393, -8.64, 10.86], [-1.463, -5.76, 10.859], [-4.393, -5.76, 10.859], [-1.463, -2.88, 10.86], [-4.393, -2.88, 10.86], [-1.463, 0.0, 10.859], [-4.393, 0.0, 10.859], [-5.857, -10.081, 11.693], [-2.927, -10.082, 11.693], [-5.856, -7.201, 11.694], [-2.928, -7.202, 11.694], [-5.857, -4.322, 11.693], [-2.928, -4.322, 11.693], [-5.858, -1.441, 11.693], [-2.927, -1.441, 11.693], [-5.858, -12.962, 11.694], [-2.927, -12.961, 11.694], [-5.862, -11.519, 13.448], [-2.925, -11.52, 13.448], [-5.855, -8.637, 13.448], [-2.932, -8.638, 13.448], [-5.854, -5.759, 13.447], [-2.933, -5.758, 13.447], [-5.858, -2.879, 13.447], [-2.929, -2.878, 13.446], [-5.863, 0.001, 13.447], [-2.924, 0.002, 13.446], [-1.463, -10.08, 14.094], [-4.393, -10.08, 14.093], [-1.464, -7.201, 14.084], [-4.393, -7.198, 14.105], [-1.463, -4.319, 14.088], [-4.393, -4.321, 14.101], [-1.463, -1.439, 14.1], [-4.393, -1.441, 14.088], [-1.463, -12.962, 14.106], [-4.393, -12.96, 14.084], [-4.424, -2.005, 16.712], [-1.494, -0.229, 16.661], [-4.421, -5.635, 16.656], [-1.494, -3.853, 16.712], [-4.428, -9.259, 16.696], [-1.498, -7.419, 16.718], [-4.431, -12.836, 16.714], [-1.498, -11.006, 16.687], [-1.539, -2.022, 19.815], [-4.469, -0.236, 19.821], [-1.538, -5.631, 19.822], [-4.469, -3.844, 19.817], [-1.538, -9.242, 19.82], [-4.468, -7.428, 19.819], [-1.538, -12.836, 19.82], [-4.468, -11.026, 19.82], [-5.222, -2.033, 22.619], [-2.292, -0.233, 22.619], [-5.222, -5.633, 22.619], [-2.292, -3.833, 22.619], [-5.222, -9.233, 22.619], [-2.292, -7.433, 22.619], [-5.222, -12.833, 22.619], [-2.292, -11.033, 22.619], [-1.316, -2.033, 25.377], [-4.246, -0.233, 25.377], [-1.316, -5.633, 25.377], [-4.246, -3.833, 25.377], [-1.316, -9.233, 25.377], [-4.246, -7.433, 25.377], [-1.316, -12.833, 25.377], [-4.246, -11.033, 25.377]]}, "structure_relaxed_by_DFT": {"cell_angstrom": [[-5.86, 0.0, 0.0], [0.0, -14.4, 0.0], [0.0, 0.0, 30.877]], "elements": ["Ta", "Ta", "Ta", "Ta", "Ta", "Ta", "Ta", "Ta", "Ta", "Ta", "N", "N", "N", "N", "N", "N", "N", "N", "N", "N", "Ta", "Ta", "Ta", "Ta", "Ta", "Ta", "Ta", "Ta", "Ta", "Ta", "N", "N", "N", "N", "N", "N", "N", "N", "N", "N", "Ta", "Ta", "Ta", "Ta", "Ta", "Ta", "Ta", "Ta", "Ta", "Ta", "N", "N", "N", "N", "N", "N", "N", "N", "N", "N", "Ta", "Ta", "Ta", "Ta", "Ta", "Ta", "Ta", "Ta", "Ta", "Ta", "N", "N", "N", "N", "N", "N", "N", "N", "N", "N", "Tl", "Tl", "Tl", "Tl", "Tl", "Tl", "Tl", "Tl", "Tl", "Tl", "Tl", "Tl", "Tl", "Tl", "Tl", "Tl", "Tl", "Tl", "Tl", "Tl", "Tl", "Tl", "Tl", "Tl", "Tl", "Tl", "Tl", "Tl", "Tl", "Tl", "Tl", "Tl"], "positions_angstrom": [[-1.488, -12.977, 5.958], [-4.418, -12.977, 5.958], [-1.488, -10.097, 5.958], [-4.418, -10.097, 5.958], [-1.488, -7.217, 5.958], [-4.418, -7.217, 5.958], [-1.488, -4.337, 5.958], [-4.418, -4.337, 5.958], [-1.488, -1.457, 5.958], [-4.418, -1.457, 5.958], [-0.025, -11.538, 5.5], [-2.955, -11.538, 5.5], [-0.025, -8.658, 5.5], [-2.955, -8.658, 5.5], [-0.025, -5.778, 5.5], [-2.955, -5.778, 5.5], [-0.025, -2.898, 5.5], [-2.955, -2.898, 5.5], [-0.025, -0.018, 5.5], [-2.955, -0.018, 5.5], [-5.859, -11.521, 8.303], [-2.93, -11.521, 8.303], [-5.859, -8.641, 8.303], [-2.93, -8.641, 8.303], [-5.859, -5.761, 8.303], [-2.93, -5.761, 8.303], [-5.859, -2.881, 8.303], [-2.93, -2.881, 8.303], [-5.859, -0.001, 8.303], [-2.93, -0.001, 8.303], [-1.465, -10.08, 9.175], [-4.395, -10.08, 9.175], [-1.465, -7.2, 9.175], [-4.395, -7.2, 9.175], [-1.465, -4.32, 9.175], [-4.395, -4.32, 9.175], [-1.465, -1.44, 9.175], [-4.395, -1.44, 9.175], [-1.465, -12.96, 9.175], [-4.395, -12.96, 9.175], [-1.466, -11.52, 10.861], [-4.395, -11.52, 10.862], [-1.466, -8.64, 10.862], [-4.396, -8.64, 10.862], [-1.466, -5.76, 10.862], [-4.396, -5.76, 10.861], [-1.466, -2.88, 10.862], [-4.396, -2.88, 10.862], [-1.466, 0.0, 10.861], [-4.395, -0.0, 10.862], [-5.861, -10.08, 11.71], [-2.931, -10.08, 11.71], [-5.862, -7.2, 11.709], [-2.929, -7.2, 11.708], [-5.862, -4.32, 11.709], [-2.93, -4.32, 11.709], [-5.86, -1.44, 11.709], [-2.932, -1.44, 11.71], [-5.859, -12.96, 11.708], [-2.933, -12.96, 11.708], [-5.864, -11.521, 13.427], [-2.93, -11.522, 13.428], [-5.86, -8.64, 13.428], [-2.934, -8.64, 13.427], [-5.858, -5.761, 13.427], [-2.935, -5.761, 13.426], [-5.861, -2.881, 13.428], [-2.932, -2.88, 13.428], [-5.865, -0.0, 13.426], [-2.929, 0.0, 13.427], [-1.468, -10.088, 14.085], [-4.397, -10.072, 14.086], [-1.467, -7.203, 14.087], [-4.397, -7.197, 14.075], [-1.468, -4.315, 14.088], [-4.397, -4.327, 14.08], [-1.467, -1.433, 14.081], [-4.397, -1.447, 14.088], [-1.467, -12.962, 14.074], [-4.397, -12.959, 14.087], [-4.488, -1.958, 16.681], [-1.558, -0.284, 16.694], [-4.487, -5.606, 16.692], [-1.558, -3.9, 16.678], [-4.49, -9.316, 16.686], [-1.559, -7.396, 16.672], [-4.489, -12.855, 16.672], [-1.56, -10.956, 16.688], [-1.594, -2.049, 19.656], [-4.52, -0.223, 19.66], [-1.59, -5.638, 19.66], [-4.525, -3.819, 19.654], [-1.592, -9.214, 19.656], [-4.527, -7.44, 19.654], [-1.598, -12.828, 19.654], [-4.521, -11.05, 19.658], [-5.145, -2.033, 22.37], [-2.215, -0.233, 22.37], [-5.145, -5.633, 22.37], [-2.215, -3.833, 22.37], [-5.145, -9.233, 22.37], [-2.215, -7.433, 22.37], [-5.145, -12.833, 22.37], [-2.215, -11.033, 22.37], [-1.239, -2.033, 25.128], [-4.169, -0.233, 25.128], [-1.239, -5.633, 25.128], [-4.169, -3.833, 25.128], [-1.239, -9.233, 25.128], [-4.169, -7.433, 25.128], [-1.239, -12.833, 25.128], [-4.169, -11.033, 25.128]]}, "work_of_adhesion_is_capped": "The calculated work to part is larger than the metal's own work of cohesion, so the work of adhesion is the latter. The work to part is the interface's, and a margin of under about 0.1 J/m² doesn't settle which would break first.", "run_times": ["search of a film's placings with PET-MAD (112 atoms): 98 s on 16 vCPUs (AMD EPYC).", "r²SCAN+rVV10 relaxation of a slab, 5 runs (32 to 112 atoms): 29 to 337 s each on 16 vCPUs (AMD EPYC, Intel Xeon)."]}